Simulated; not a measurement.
{"film": "W", "face": "W(110)", "precursor": "W((CH3)3CN)2(N(CH3)2)2", "co_reactants": ["NH3", "H2"], "about": "A calculated cycle of thermal atomic layer deposition (ALD), in growth on one face of the film itself, so it says nothing of nucleation on another material. Its values are calculated, and use a measurement only where they say so. The precursor and the process may never have been tried, and volatility wasn't calculated. * marks an adsorbed species, (g) a gas and (s) a solid. Formulas show which atoms are joined, and no multiple bonds.", "caveat": "In rev-vdW-DF2's tests of this slab with Cl, CO and an adatom, a finer k-mesh than the energies' moved an energy of adsorption by up to 0.04 eV (2.1%), a wider cell (where the site was the same) by 0.010 eV (0.5%), and more held layers by 0.02 eV (0.8%), where the percentages are of those energies' mean size.", "series": ["Thermal ALD on W(110) with NH3 and then H2, in which the metal's precursor changes", "Thermal ALD on W(110) from W((CH3)3CN)2(N(CH3)2)2, in which the co-reactant changes", "Thermal ALD from W((CH3)3CN)2(N(CH3)2)2 and NH3 and then H2, in which the film or its face changes"], "conditions": "W((CH3)3CN)2(N(CH3)2)2 at 10 Pa for 2 s, then NH3 at 100 Pa for 10 s, then H2 at 100 Pa for 10 s, each followed by 5 s in vacuum.", "method": {"slab": "The slab was cut from the crystal at rev-vdW-DF2's lattice (a = 3.172 Å), and is 6.7 Å thick, with its lowest 50% of atoms held.", "dft": "Plane-wave PAW DFT in our DFT code. Each adsorbed fragment and each step was calculated alone on a slab about 11 to 14 Å wide. Learned potentials proposed poses and paths, and rev-vdW-DF2 gave the structures and the adsorbates' harmonic vibrations. r²SCAN+rVV10, optB88-vdW and RPBE are single points on those. optB88-vdW is close kin to rev-vdW-DF2, so their agreement shows little. RPBE has no dispersion, and can leave a molecule unbound on those structures, which acts as a false barrier to its landing, so its kinetics means little for bulky precursors.", "network": "The steps were listed by rule: the loss of each ligand, the scissions of small fragments, chosen transfers of H and of ligands, and the ways to volatile products. A step outside that list may be faster. A metal complex or silane that any of our cycles doses is taken only in the pose in which it lands, even where a step makes it on the face. Some have a form that is lower by 0.2 to about 2 eV, so such a step can be far too slow. A larger ligand breaks down only by the one or two routes that a rough search with the learned potential PET-MAD found easiest, and takes H in one order. That choice matters: for one Ru precursor, adding other cycles' carbon fragments cut the growth 7 to 600 times, and the precursor's own deposition thousands of times.", "rates": "Harmonic transition-state theory, on the adsorbates' own modes less a saddle's lowest, with those under 50 cm⁻¹ raised to that, and ideal gases with their full entropy. There's no tunnelling, and equivalent paths count once. Diffusion and a molecule's landing in its adsorbed state are assumed to have no barrier. An atom joins or leaves a solid, with no barrier, as a bare adatom. On a flat face a lone one usually lies well above the solid, so the last ligand may leave more easily at a real step or island. A metal atom can also do so with one of the face's O, as at a kink, and in a further run with one halogen. Either can give etching, which may or may not be real. Where DFT's layers of a compound film's own elements, or of Al or Zn, gather into islands, atoms also pass straight between those and the solids, which can speed etching as well as growth, though a step's values are a lone adatom's. Other atoms first have to leave theirs.", "simulation": "Our own mean-field rate equations, with 15 sites a nm² and nothing fitted to measurements, ran from the clean face for up to 100 cycles. Residues can go on building up for thousands, so even a growth that isn't marked as still changing may later fall, or stop. By-products never return, one with a metal, Si or B but no C or H leaves no faster than its vapour pressure in that functional allows (where it isn't also a reactant, and the calculated solids and 100 Pa of O2 can make it up; RPBE's is often many powers of ten above the others', and can give false etching), and the face keeps its structure. In a cycle, residues stay on top and block the face, and a solid that their chemical potentials favour is only noted. The precursor was also run by itself, on the steps that all its cycles on this face share, and once more with its metal's carbides, nitrides, oxides and phosphides free to grow and one atomic layer of the film within reach. Any carbon of its own can also become graphite, with no barrier, in a third such run, and in no other. In those three its own O, and its N except on a nitride, are crowded as its other fragments are. No other solid has a surface of its own, so the model can miss the growth of an oxide that ends a real window. The cycles ended sooner only where they repeated exactly, or were very slow to integrate. Any others are marked as still changing if their deposit varied by over 5% plus 0.005 atoms a nm² in the last 30, unless they swing. A swing's mean can depend on the time steps. Bare foreign adatoms that are under 1e-20 a site name no solid, unless the face also holds islands of them, or bare carbon chains.", "crowding": "A fragment's binding weakens as in DFT's layers of it, or of one with the same two or more atoms other than H, and steeply beyond the densest, which a small cell can make too sharp for a large ligand. Any other, and NH3, is raised by the layer's spreading pressure times its van der Waals footprint, and if it's volatile by at most its binding. Any attraction in DFT's layers is left out, unless single atoms gather into islands. A gas with a calculated vapour pressure counts as volatile above 1e-4 Pa, a sharp switch that can itself start or stop the growth. Only this cycle's own layers lend their curves, so another cycle on this face may crowd the same fragment differently. A molecule that may lie on top of the layer takes almost no room, so one that evaporates slowly can pile up past a layer. A metal complex's saddle is raised as its reactants are, and any other by the mean of its two sides. There are no hydrogen bonds between unlike species, so NH3 and H2O are hindered too much. In 5678 of our rev-vdW-DF2 calculations of a fragment or a saddle in a layer of another, made after this rule was chosen, the mean rise was 0.52 eV, and 0.80 eV by this rule, whose mean error was 0.50 eV (77% of the rises' mean size). 40% of those layers were of O, CO, Cl or F, and 75% on pure metals. A full layer can jam, since a step's products need their whole size in it, which can give a false lack of growth. Growth can be very sensitive to those sizes: making one residue 7% smaller cut one cycle's a hundredfold, and giving fragments that differ only in H their own sizes, in place of one, moved some onsets by over 200 K, in several functionals alike. The model also assumes that H crowds only H, that bare metal atoms crowd only each other, that a co-reactant's own O, N, halogen, Si, B, Al or Zn species crowd only each other (but for O beside a halide or oxide precursor), and that all the rest crowd each other. In DFT's layers those groups do crowd each other. The assumption stands in for a real layer's defects and for reactions on top of it, so the groups' amounts can add up to more than a real face holds. One further run has a single group. Where a layer was calculated in two cells, and its lone fragment binds more strongly in the wider one than in the narrower, that gain is left out, as is any smaller repulsion."}, "checks_against_measurements": ["This model missed our pass mark against published processes (70% of each outcome right, and temperatures within 50 K, better than guessing their median and 75% in order). So did an earlier version, whose cases guided its changes. It ran at its own doses, on flat faces, and is fitted to no case, but wasn't built blind to any. Growth counted, self-limited or not, at any temperature that the paper tried, unless one foreign solid stayed favoured. The figures are rev-vdW-DF2's. Its new cases are too few for a pass. Of 6 processes that grew the metal, it grew it in 3, but all of those are just old cases with one more dose. In 6 that grew an oxide or a nitride, it grew no metal, but nothing else either. For 7 precursors, its temperatures of decomposition were a mean 219 K from the published ones (42% of the absolute temperature; +162 K with its sign), or 120 K (23%; +40 K) if their carbon can become graphite, against 85 K for guessing their median. Many of the published ones are only upper bounds, and one is disputed. On the old cases, which are no test of the changes, it grew the metal in 19 of the 24 that did (RPBE in 4, and rev-vdW-DF2 in 2 if every adsorbate crowds every other), and wrongly in 3 of the 11 that didn't. It was off by 78 K (16%; +58 K) in 18 lowest reported temperatures of growth, against 47 K for guessing, and by 267 K (50%; +255 K) in 8 of decomposition, or 126 K (24%; +37 K) with graphite, against 86 K. Temperatures outside 50 to 650 °C count as those ends, and without graphite 9 of the 15 precursors didn't decompose below 650 °C. Most of the processes that grew the metal burn the ligands of Ru, Rh or Ir, and none confirms the model's growth from a chloride, or of a silicide or an aluminide.", "The model also missed our pass mark on published processes for Co, Cu, Ni, Pt, W and four nitrides, with no silicide or aluminide among them. They were listed beforehand, but the model was then changed after runs on closely related cycles, and a few weren't calculated. In rev-vdW-DF2 it grew the metal in 13 of 15 that did (7 if every adsorbate crowds every other, and 4 in RPBE), though two of those were only a Cu precursor's own decomposition. The count stayed at 13 until more of nitrogen's steps were added, which made it 14, but that came after these results had been seen, so the gain is no test. It grew the metal in just 2 of 12 more that had been set aside as poorer tests. It grew a conducting nitride in 2 of 10 that did, and only from 450 °C. Of 28 that gave an oxide, another nitride or nothing, it wrongly grew the conductor in 11 (4 with that crowding), and nothing in 14. With O₂ or O₃ as the only co-reactant, all 12 processes of Co, Cu, Ni and W really gave oxides, but it gave the metal in 7. It was off by a mean 122 K (23% of the absolute temperature; +89 K with its sign) in 11 lowest reported temperatures of growth, most of all on the nitrides, against 79 K for guessing their median. In 11 temperatures of decomposition, many only bounds and none on Cu or Ni, it was off by 264 K (51%; +264 K), or 135 K (26%; +84 K) with graphite, against 66 K. Those figures count as 650 °C the 2 that didn't grow below that, and the 7 that didn't decompose (1 with graphite).", "Against the tabulated enthalpies of 26 whole reactions of 12 precursors (halides, carbonyls and RuO₄), for each molecule of precursor, the mean absolute error was 1.57 eV (47% of the mean size) in rev-vdW-DF2, 1.59 (47%) in r²SCAN+rVV10, 1.94 (57%) in optB88-vdW and 1.76 (52%) in RPBE. Every one was too far uphill in every method, so the methods' spread doesn't show this error. VASP repeated three of them in all but RPBE, and was a further 0.05 to 0.36 eV uphill (2% to 13% of the error). In rev-vdW-DF2, 93 differences between them of over 0.3 eV (5.1 on average) were 15% off, and 95% had the right sign. So rev-vdW-DF2 missed our pass mark (0.5 eV and 15%). For 3 that burn two precursors' ligands, the mean absolute error was 5.53 eV (8.9% of the mean size) in rev-vdW-DF2, 4.46 (7.1%) in r²SCAN+rVV10, 5.67 (9.1%) in optB88-vdW and 4.88 (7.8%) in RPBE. So rev-vdW-DF2 missed our pass mark (the same).", "Against 15 barriers of small molecules on Ru, Rh, Ir and NiAl, derived from measurements (three are those of functionals that match molecular beams, one of them RPBE), the mean absolute error was 0.41 eV (46% of the mean size) in rev-vdW-DF2, 0.50 (55%) in r²SCAN+rVV10, 0.35 (39%) in optB88-vdW and 0.16 (18%) in RPBE. On average rev-vdW-DF2 put the 7 from the gas 0.56 eV (77%) too low, the 5 splittings on the surface 0.29 eV (31%) too low and the 3 recombinations 0.28 eV (22%) too high. In rev-vdW-DF2, 29 differences between them of over 0.2 eV (0.87 on average) were 58% off, and 86% had the right sign. So rev-vdW-DF2 missed our pass mark (0.2 eV and 25%, with differences under 50% off and 85% right in sign). RPBE met it. Trends between faces are barely tested. No measured case had a halogen, a precursor or a large ligand, or was on Mo or a silicide.", "Against 9 binding energies of H, O and small molecules on Ru, Rh and Ir, derived from measurements, the mean absolute error was 0.33 eV (29% of the mean size) in rev-vdW-DF2, 0.49 (43%) in r²SCAN+rVV10, 0.33 (29%) in optB88-vdW and 0.29 (25%) in RPBE. In rev-vdW-DF2, all of them were too strong. RPBE's error is mostly that of NH₃ and two alkanes, which it binds too weakly or not at all. In rev-vdW-DF2, 7 differences between them of over 0.2 eV (0.61 on average) were 25% off, and 100% had the right sign. So rev-vdW-DF2 missed our pass mark (0.2 eV and 25%, with differences under 50% off and 85% right in sign). Trends between faces are barely tested. No measured case had a halogen, a precursor or a large ligand, or was on Mo or a compound."], "this_network": {"fragments": 80, "steps": {"with a saddle": 124, "with no saddle on their lowest proposed path": 3, "with an estimated top": 2}, "layers": 13}, "how_steps_are_given": "Each functional's list is the reaction energy and the barrier (electronic, in eV), and log10 of the rate constant per second at 200, 300 and 400 °C. All are for the bare face, and count from reactants that lie apart, so crowding changes them. A rate is the constant times each reactant's coverage, and a landing's is for one site at its dose's pressure. The bonds and the prefactor are rev-vdW-DF2's, and the prefactor goes with the electronic barrier at 300 °C. The lists of fastest steps rank only scissions, chosen transfers and desorption, and not additions or most other reverse steps, which may be faster.", "cycle": {"simulation": "rev-vdW-DF2's at 400 °C", "outcome": "no growth of W, with solid WC favoured", "route": "A closed route for one unit of film, which doesn't run at any useful rate. It's pieced together from the commonest steps in any of that simulation's cycles, with a preference for taking up a co-reactant and for ordinary by-products. On balance this route takes up no H2.", "net": {"reaction": "W((CH3)3CN)2(N(CH3)2)2(g) + 3/2 NH3(g) → W(s) + 9/2 HCN(g) + 1/2 N2(g) + 15/2 CH4(g)", "electronic energy, and free energy at 200, 300 and 400 °C with each gas at 1 bar, in eV": {"rev-vdW-DF2": [5.19, -2.79, -4.25, -5.69], "r²SCAN+rVV10": [5.53, -2.45, -3.91, -5.35], "optB88-vdW": [5.03, -2.95, -4.41, -5.85], "RPBE": [2.6, -5.37, -6.83, -8.28]}, "agreement": "The functionals agree on the sign at 300 °C, where they differ by up to 2.92 eV, or 60% of its mean size.", "by_other_methods": {"about": "Enthalpy at 298 K, partly from measurement. The gases and the solid's free atoms are in each method, in Gaussians, with rev-vdW-DF2's vibrations. The atoms condense by their elements' measured enthalpies of sublimation (CRC Handbook, 2000), and a compound forms from its elements in rev-vdW-DF2. It has no spin–orbit coupling, whose lowering of a heavy atom would put deposition further downhill. No rate or simulation uses it. Against the tabulated enthalpies of 12 reductions of gaseous halides and oxides by H₂, the mean absolute error was 0.46 eV (20% of the mean size) in ωB97M-V, 0.55 (23%) in ωB97M(2) and 0.35 (15%) in CCSD(T). So ωB97M-V missed our pass mark (0.5 eV and 15%). On the 26 reactions by which the slabs' methods were checked, the mean absolute error was 0.72 eV (21% of the mean size) in ωB97M-V, 0.85 (25%) in ωB97M(2) and 0.32 (9.4%) in CCSD(T). On the 3 that burn ligands, the mean absolute error was 1.68 eV (2.7% of the mean size) in ωB97M-V, 1.68 (2.7%) in ωB97M(2) and 0.32 (2.1%) in CCSD(T) (on the 1 that gave a value). No scored case had Rh or Ir.", "enthalpy_at_25_°C_eV": {"ωB97M-V": 2.85, "ωB97M(2)": 3.47}}}, "doses": [{"dose": "W((CH3)3CN)2(N(CH3)2)2", "sum": "W((CH3)3CN)2(N(CH3)2)2(g) → W(s) + 15 H2(g) + 6 C2* + 4 N*", "steps": [{"step": "W((CH3)3CN)2(N(CH3)2)2(g) → W((CH3)3CN)2(N(CH3)2)2*", "rev-vdW-DF2": [-4.58, 0.0, 3.6, 3.6, 3.5], "r²SCAN+rVV10": [-5.2, 0.0, 3.6, 3.6, 3.5], "optB88-vdW": [-4.61, 0.0, 3.6, 3.6, 3.5], "RPBE": [-0.61, 0.0, -0.2, -1.4, -2.1]}, {"step": "W((CH3)3CN)2(N(CH3)2)2* → W((CH3)3CN)2(N(CH3)2)* + N(CH3)2*", "rev-vdW-DF2": [-0.97, 0.19, 12.0, 12.3, 12.5], "r²SCAN+rVV10": [-1.11, 0.18, 12.1, 12.4, 12.6], "optB88-vdW": [-0.86, 0.2, 11.9, 12.2, 12.5], "RPBE": [-1.41, 0.0, 13.0, 13.1, 13.1], "bonds_at_the_saddle": "W–N 3.57 Å", "log10_prefactor": 14.0}, {"step": "W((CH3)3CN)2(N(CH3)2)* → W((CH3)3CN)2* + N(CH3)2*", "rev-vdW-DF2": [-0.44, 0.96, 2.8, 4.5, 5.7], "r²SCAN+rVV10": [-0.4, 1.01, 2.3, 4.1, 5.3], "optB88-vdW": [-0.46, 1.0, 2.4, 4.1, 5.4], "RPBE": [-0.55, 1.39, -1.8, 0.7, 2.5], "bonds_at_the_saddle": "W–N 2.59 Å", "log10_prefactor": 12.9}, {"step": "W((CH3)3CN)2* → W(CH3C(CH2)(CH3)N)((CH3)3CN)* + H*", "rev-vdW-DF2": [-0.76, 0.68, 6.2, 7.1, 7.8], "r²SCAN+rVV10": [-1.08, 0.5, 8.2, 8.8, 9.2], "optB88-vdW": [-0.46, 0.98, 3.1, 4.5, 5.6], "RPBE": [0.06, 1.5, -2.4, 0.0, 1.7], "bonds_at_the_saddle": "C–H 1.41 Å", "log10_prefactor": 13.2}, {"step": "W(CH3C(CH2)(CH3)N)((CH3)3CN)* → W((CH3)3CN)* + CH3C(CH2)(CH3)N*", "rev-vdW-DF2": [-0.15, 0.86, 5.2, 6.9, 8.0], "r²SCAN+rVV10": [-0.23, 1.01, 3.6, 5.5, 6.9], "optB88-vdW": [-0.17, 0.74, 6.5, 7.9, 8.9], "RPBE": [-0.37, 0.4, 10.2, 10.9, 11.5], "bonds_at_the_saddle": "W–C 3.19 Å", "log10_prefactor": 14.5}, {"step": "W((CH3)3CN)* → W(CH3C(CH2)(CH3)N)* + H*", "rev-vdW-DF2": [-0.2, 0.68, 6.5, 7.6, 8.3], "r²SCAN+rVV10": [-0.3, 0.7, 6.3, 7.4, 8.2], "optB88-vdW": [-0.15, 0.75, 5.8, 7.0, 7.8], "RPBE": [-0.17, 0.72, 6.1, 7.2, 8.0], "bonds_at_the_saddle": "C–H 1.49 Å", "log10_prefactor": 13.5}, {"step": "W(CH3C(CH2)(CH3)N)* → W* + CH3C(CH2)(CH3)N*", "rev-vdW-DF2": [-0.29, 0.15, 11.0, 11.3, 11.5], "r²SCAN+rVV10": [-0.36, 0.14, 11.1, 11.4, 11.6], "optB88-vdW": [-0.22, 0.16, 10.8, 11.1, 11.4], "RPBE": [-0.25, 0.21, 10.4, 10.8, 11.0], "bonds_at_the_saddle": "W–C 2.58 Å", "log10_prefactor": 12.6}, {"step": "CH3C(CH2)(CH3)N* → CH3C(CH3)N* + CH2*", "times": "2", "rev-vdW-DF2": [-0.38, 0.55, 8.2, 9.2, 9.8], "r²SCAN+rVV10": [-0.45, 0.53, 8.4, 9.3, 9.9], "optB88-vdW": [-0.34, 0.59, 7.8, 8.8, 9.5], "RPBE": [-0.37, 0.59, 7.7, 8.7, 9.5], "bonds_at_the_saddle": "C–C 2.09 Å", "log10_prefactor": 14.0}, {"step": "CH3C(CH3)N* → CH3C(CH2)N* + H*", "times": "2", "rev-vdW-DF2": [-0.7, 0.57, 8.0, 8.9, 9.5], "r²SCAN+rVV10": [-0.9, 0.59, 7.8, 8.7, 9.3], "optB88-vdW": [-0.58, 0.65, 7.2, 8.2, 8.9], "RPBE": [-0.59, 0.64, 7.3, 8.3, 9.0], "bonds_at_the_saddle": "C–H 1.54 Å", "log10_prefactor": 13.9}, {"step": "CH3C(CH2)N* → CH3C(CH)N* + H*", "times": "2", "rev-vdW-DF2": [-0.54, 0.35, 10.4, 10.9, 11.2], "r²SCAN+rVV10": [-0.64, 0.35, 10.4, 10.9, 11.3], "optB88-vdW": [-0.54, 0.39, 10.0, 10.6, 11.0], "RPBE": [-0.55, 0.37, 10.2, 10.7, 11.1], "bonds_at_the_saddle": "C–H 1.53 Å", "log10_prefactor": 14.0}, {"step": "CH3C(CH)N* → CH3CN* + CH*", "times": "2", "rev-vdW-DF2": [-0.93, 0.64, 7.1, 8.2, 8.9], "r²SCAN+rVV10": [-1.23, 0.55, 8.1, 9.0, 9.6], "optB88-vdW": [-0.84, 0.73, 6.1, 7.3, 8.2], "RPBE": [-0.96, 0.71, 6.3, 7.6, 8.4], "bonds_at_the_saddle": "C–C 1.91 Å", "log10_prefactor": 13.8}, {"step": "N(CH3)2* → CH3NCH2* + H*", "times": "2", "rev-vdW-DF2": [-0.93, 0.49, 8.7, 9.4, 9.9], "r²SCAN+rVV10": [-1.16, 0.49, 8.6, 9.3, 9.8], "optB88-vdW": [-0.8, 0.57, 7.8, 8.7, 9.3], "RPBE": [-0.86, 0.54, 8.1, 8.9, 9.5], "bonds_at_the_saddle": "C–H 1.47 Å", "log10_prefactor": 13.7}, {"step": "CH3NCH2* → CH3NCH* + H*", "times": "2", "rev-vdW-DF2": [-0.7, 0.27, 11.2, 11.6, 11.9], "r²SCAN+rVV10": [-0.89, 0.28, 11.1, 11.5, 11.8], "optB88-vdW": [-0.64, 0.3, 11.0, 11.4, 11.7], "RPBE": [-0.67, 0.29, 11.0, 11.4, 11.7], "bonds_at_the_saddle": "C–H 1.63 Å", "log10_prefactor": 14.0}, {"step": "CH3NCH* → CH3N* + CH*", "times": "2", "rev-vdW-DF2": [-1.26, 0.59, 7.2, 8.2, 8.9], "r²SCAN+rVV10": [-1.36, 0.69, 6.2, 7.4, 8.2], "optB88-vdW": [-1.29, 0.53, 7.8, 8.7, 9.4], "RPBE": [-1.3, 0.57, 7.4, 8.4, 9.1], "bonds_at_the_saddle": "C–N 2.00 Å", "log10_prefactor": 13.4}, {"step": "CH3CN* → CH2CN* + H*", "times": "2", "rev-vdW-DF2": [0.31, 0.92, 4.6, 6.1, 7.1], "r²SCAN+rVV10": [0.25, 0.96, 4.1, 5.7, 6.8], "optB88-vdW": [0.38, 1.0, 3.7, 5.4, 6.5], "RPBE": [0.41, 1.05, 3.2, 4.9, 6.1], "bonds_at_the_saddle": "C–H 1.59 Å", "log10_prefactor": 14.1}, {"step": "CH2CN* → CHCN* + H*", "times": "2", "rev-vdW-DF2": [-0.27, 0.78, 6.0, 7.2, 8.1], "r²SCAN+rVV10": [-0.45, 0.71, 6.8, 7.9, 8.6], "optB88-vdW": [-0.16, 0.89, 4.8, 6.2, 7.2], "RPBE": [-0.13, 0.92, 4.5, 6.0, 7.0], "bonds_at_the_saddle": "C–H 1.43 Å", "log10_prefactor": 14.1}, {"step": "CHCN* → CN* + CH*", "times": "2", "rev-vdW-DF2": [-1.27, 0.35, 9.8, 10.4, 10.8], "r²SCAN+rVV10": [-1.48, 0.36, 9.7, 10.3, 10.8], "optB88-vdW": [-1.31, 0.33, 10.0, 10.6, 11.0], "RPBE": [-1.34, 0.35, 9.8, 10.4, 10.8], "bonds_at_the_saddle": "C–C 1.94 Å", "log10_prefactor": 13.5}, {"step": "CH3N* → CH2N* + H*", "times": "2", "rev-vdW-DF2": [-0.19, 0.52, 8.1, 8.8, 9.3], "r²SCAN+rVV10": [-0.3, 0.49, 8.4, 9.1, 9.6], "optB88-vdW": [-0.13, 0.6, 7.2, 8.1, 8.7], "RPBE": [-0.11, 0.62, 7.0, 7.9, 8.6], "bonds_at_the_saddle": "C–H 1.56 Å", "log10_prefactor": 13.4}, {"step": "CH2N* → HCN* + H*", "times": "2", "rev-vdW-DF2": [-0.84, 0.38, 10.5, 10.9, 11.3], "r²SCAN+rVV10": [-1.12, 0.27, 11.6, 11.9, 12.1], "optB88-vdW": [-0.72, 0.49, 9.3, 10.0, 10.5], "RPBE": [-0.79, 0.45, 9.7, 10.3, 10.7], "bonds_at_the_saddle": "C–H 1.45 Å", "log10_prefactor": 14.3}, {"step": "HCN* → CH* + N*", "times": "2", "rev-vdW-DF2": [-0.8, 0.97, 3.3, 5.0, 6.3], "r²SCAN+rVV10": [-0.92, 1.04, 2.6, 4.5, 5.8], "optB88-vdW": [-0.84, 0.92, 3.9, 5.5, 6.7], "RPBE": [-0.83, 0.98, 3.2, 5.0, 6.2], "bonds_at_the_saddle": "C–N 2.00 Å", "log10_prefactor": 13.6}, {"step": "CN* → C* + N*", "times": "2", "rev-vdW-DF2": [-0.63, 1.5, -2.3, 0.4, 2.3], "r²SCAN+rVV10": [-0.75, 1.57, -3.1, -0.3, 1.8], "optB88-vdW": [-0.63, 1.48, -2.1, 0.6, 2.5], "RPBE": [-0.54, 1.49, -2.2, 0.5, 2.4], "bonds_at_the_saddle": "C–N 1.85 Å", "log10_prefactor": 13.6}, {"step": "CH2* → CH* + H*", "times": "2", "rev-vdW-DF2": [-0.88, 0.18, 11.9, 12.1, 12.2], "r²SCAN+rVV10": [-1.08, 0.09, 12.8, 12.9, 12.9], "optB88-vdW": [-0.86, 0.22, 11.4, 11.7, 11.9], "RPBE": [-0.92, 0.15, 12.2, 12.3, 12.5], "bonds_at_the_saddle": "C–H 1.46 Å", "log10_prefactor": 13.7}, {"step": "CH* → C* + H*", "times": "10", "rev-vdW-DF2": [0.11, 1.28, 0.6, 2.8, 4.4], "r²SCAN+rVV10": [0.01, 1.27, 0.7, 2.9, 4.4], "optB88-vdW": [0.17, 1.33, 0.1, 2.3, 4.0], "RPBE": [0.25, 1.32, 0.2, 2.5, 4.1], "bonds_at_the_saddle": "C–H 1.58 Å", "log10_prefactor": 14.1}, {"step": "2 C* → C2*", "times": "6", "rev-vdW-DF2": [-0.17, 1.71, -4.8, -1.7, 0.5], "r²SCAN+rVV10": [-0.07, 1.87, -6.5, -3.1, -0.7], "optB88-vdW": [-0.24, 1.65, -4.1, -1.1, 1.0], "RPBE": [-0.37, 1.5, -2.5, 0.2, 2.2], "bonds_at_the_saddle": "C–C 2.04 Å", "log10_prefactor": 13.4}, {"step": "2 H* → H2*", "times": "15", "rev-vdW-DF2": [1.03, 1.07, 2.5, 4.6, 6.0], "r²SCAN+rVV10": [1.21, 1.23, 0.6, 3.0, 4.8], "optB88-vdW": [1.0, 1.05, 2.8, 4.7, 6.1], "RPBE": [1.01, 1.06, 2.7, 4.7, 6.1], "bonds_at_the_saddle": "H–H 1.05 Å", "log10_prefactor": 14.0}, {"step": "H2* → H2(g)", "times": "15", "rev-vdW-DF2": [0.43, 0.43, 10.3, 11.0, 11.5], "r²SCAN+rVV10": [0.58, 0.58, 8.8, 9.7, 10.4], "optB88-vdW": [0.37, 0.37, 11.0, 11.5, 11.9], "RPBE": [0.25, 0.25, 12.2, 12.6, 12.8], "log10_prefactor": 14.8}, {"step": "W* → W(s)", "reaction_energy_eV": {"rev-vdW-DF2": -1.3, "r²SCAN+rVV10": -1.36, "optB88-vdW": -1.22, "RPBE": -1.2}}]}, {"dose": "NH3", "sum": "3/2 NH3(g) + 9/4 C2* + 4 N* → 9/2 HCN(g) + 1/2 N2(g)", "steps": [{"step": "NH3(g) → NH3*", "times": "3/2", "rev-vdW-DF2": [-1.21, 0.0, 5.3, 5.2, 5.2], "r²SCAN+rVV10": [-1.33, 0.0, 5.3, 5.2, 5.2], "optB88-vdW": [-1.2, 0.0, 5.3, 5.2, 5.2], "RPBE": [-0.76, 0.0, 5.3, 5.2, 5.2]}, {"step": "C2* → 2 C*", "times": "9/4", "rev-vdW-DF2": [0.17, 1.89, -6.3, -2.8, -0.4], "r²SCAN+rVV10": [0.07, 1.94, -6.9, -3.3, -0.8], "optB88-vdW": [0.24, 1.89, -6.3, -2.8, -0.4], "RPBE": [0.37, 1.86, -6.0, -2.6, -0.2], "bonds_at_the_saddle": "C–C 2.04 Å", "log10_prefactor": 13.8}, {"step": "NH3* + N* → NH2* + NH*", "times": "3/2", "rev-vdW-DF2": [-0.66, 0.54, 7.7, 8.4, 8.9], "r²SCAN+rVV10": [-0.66, 0.58, 7.2, 8.0, 8.6], "optB88-vdW": [-0.64, 0.56, 7.4, 8.2, 8.7], "RPBE": [-0.48, 0.65, 6.5, 7.4, 8.1], "bonds_at_the_saddle": "N–H 1.23 Å, N–H 1.42 Å", "log10_prefactor": 13.1}, {"step": "NH2* → NH* + H*", "times": "3/2", "rev-vdW-DF2": [-0.98, 0.58, 9.0, 9.8, 10.3], "r²SCAN+rVV10": [-1.17, 0.51, 9.7, 10.3, 10.8], "optB88-vdW": [-0.92, 0.66, 8.1, 9.0, 9.7], "RPBE": [-0.89, 0.66, 8.2, 9.1, 9.7], "bonds_at_the_saddle": "N–H 1.23 Å", "log10_prefactor": 14.8}, {"step": "NH* → H* + N*", "times": "3", "rev-vdW-DF2": [-0.22, 1.24, 1.7, 3.7, 5.2], "r²SCAN+rVV10": [-0.34, 1.28, 1.3, 3.4, 4.9], "optB88-vdW": [-0.2, 1.29, 1.2, 3.3, 4.8], "RPBE": [-0.24, 1.24, 1.7, 3.7, 5.2], "bonds_at_the_saddle": "N–H 1.36 Å", "log10_prefactor": 14.7}, {"step": "C* + N* → CN*", "times": "9/2", "rev-vdW-DF2": [0.63, 2.13, -9.4, -5.5, -2.7], "r²SCAN+rVV10": [0.75, 2.32, -11.5, -7.2, -4.2], "optB88-vdW": [0.63, 2.11, -9.2, -5.3, -2.6], "RPBE": [0.54, 2.02, -8.2, -4.5, -1.9], "bonds_at_the_saddle": "C–N 1.85 Å", "log10_prefactor": 13.3}, {"step": "CN* + H* → HCN*", "times": "9/2", "rev-vdW-DF2": [0.06, 1.25, 0.4, 2.7, 4.3], "r²SCAN+rVV10": [0.16, 1.4, -1.2, 1.3, 3.2], "optB88-vdW": [0.03, 1.25, 0.4, 2.7, 4.3], "RPBE": [0.04, 1.28, 0.0, 2.4, 4.1], "bonds_at_the_saddle": "C–H 1.61 Å", "log10_prefactor": 13.6}, {"step": "HCN* → HCN(g)", "times": "9/2", "rev-vdW-DF2": [3.62, 3.62, -20.9, -14.3, -9.6], "r²SCAN+rVV10": [4.06, 4.06, -25.6, -18.1, -12.9], "optB88-vdW": [3.44, 3.44, -19.0, -12.7, -8.3], "RPBE": [2.87, 2.87, -12.9, -7.7, -4.0], "log10_prefactor": 17.5}, {"step": "2 N* → N2*", "times": "1/2", "rev-vdW-DF2": [2.17, 2.52, -13.3, -8.6, -5.3], "r²SCAN+rVV10": [2.31, 2.74, -15.6, -10.6, -7.0], "optB88-vdW": [2.24, 2.54, -13.4, -8.8, -5.5], "RPBE": [2.15, 2.49, -12.9, -8.3, -5.1], "bonds_at_the_saddle": "N–N 1.79 Å", "log10_prefactor": 13.5}, {"step": "N2* → N2(g)", "times": "1/2", "rev-vdW-DF2": [1.7, 1.7, -1.6, 1.5, 3.6], "r²SCAN+rVV10": [2.02, 2.02, -5.1, -1.4, 1.2], "optB88-vdW": [1.55, 1.55, 0.0, 2.8, 4.8], "RPBE": [0.9, 0.9, 6.9, 8.5, 9.7], "log10_prefactor": 16.4}]}, {"dose": "H2", "sum": "15 H2(g) + 15/4 C2* → 15/2 CH4(g)", "steps": [{"step": "H2(g) → H2*", "times": "15", "rev-vdW-DF2": [-0.43, 0.0, 5.8, 5.7, 5.7], "r²SCAN+rVV10": [-0.58, 0.0, 5.8, 5.7, 5.7], "optB88-vdW": [-0.37, 0.0, 5.8, 5.7, 5.7], "RPBE": [-0.25, 0.0, 5.8, 5.7, 5.7]}, {"step": "H2* → 2 H*", "times": "15", "rev-vdW-DF2": [-1.03, 0.04, 13.0, 13.1, 13.0], "r²SCAN+rVV10": [-1.21, 0.02, 13.0, 13.1, 13.1], "optB88-vdW": [-1.0, 0.06, 12.9, 12.9, 12.9], "RPBE": [-1.01, 0.05, 13.0, 13.0, 13.0], "bonds_at_the_saddle": "H–H 1.05 Å", "log10_prefactor": 13.4}, {"step": "C2* + H* → CHC*", "times": "15/4", "rev-vdW-DF2": [0.15, 1.16, 1.2, 3.4, 4.9], "r²SCAN+rVV10": [0.28, 1.31, -0.4, 2.0, 3.7], "optB88-vdW": [0.13, 1.17, 1.1, 3.3, 4.8], "RPBE": [0.12, 1.2, 0.8, 3.0, 4.6], "bonds_at_the_saddle": "C–H 1.61 Å", "log10_prefactor": 13.6}, {"step": "CHC* + H* → C2H2*", "times": "15/4", "rev-vdW-DF2": [0.01, 1.15, 1.4, 3.6, 5.1], "r²SCAN+rVV10": [0.11, 1.32, -0.4, 2.1, 3.8], "optB88-vdW": [-0.02, 1.16, 1.4, 3.5, 5.0], "RPBE": [-0.02, 1.19, 1.0, 3.2, 4.8], "bonds_at_the_saddle": "C–H 1.66 Å", "log10_prefactor": 13.7}, {"step": "C2H2* → 2 CH*", "times": "15/4", "rev-vdW-DF2": [-0.2, 1.08, 2.3, 4.3, 5.6], "r²SCAN+rVV10": [-0.34, 1.09, 2.2, 4.2, 5.5], "optB88-vdW": [-0.21, 1.08, 2.4, 4.3, 5.7], "RPBE": [-0.24, 1.09, 2.2, 4.2, 5.6], "bonds_at_the_saddle": "C–C 1.97 Å", "log10_prefactor": 13.8}, {"step": "CH* + H* → CH2*", "times": "15/2", "rev-vdW-DF2": [0.88, 1.07, 1.9, 3.9, 5.3], "r²SCAN+rVV10": [1.08, 1.17, 0.8, 3.0, 4.5], "optB88-vdW": [0.86, 1.09, 1.7, 3.7, 5.1], "RPBE": [0.92, 1.08, 1.8, 3.8, 5.2], "bonds_at_the_saddle": "C–H 1.46 Å", "log10_prefactor": 13.2}, {"step": "CH2* + H* → CH3*", "times": "15/2", "rev-vdW-DF2": [0.43, 1.01, 2.6, 4.5, 5.9], "r²SCAN+rVV10": [0.52, 1.14, 1.2, 3.4, 4.9], "optB88-vdW": [0.39, 1.0, 2.7, 4.6, 6.0], "RPBE": [0.39, 1.01, 2.6, 4.5, 5.9], "bonds_at_the_saddle": "C–H 1.69 Å", "log10_prefactor": 13.4}, {"step": "CH3* + H* → CH4*", "times": "15/2", "rev-vdW-DF2": [0.86, 1.56, -2.5, 0.6, 2.7], "r²SCAN+rVV10": [1.15, 1.82, -5.2, -1.7, 0.7], "optB88-vdW": [0.69, 1.47, -1.5, 1.3, 3.3], "RPBE": [0.42, 1.4, -0.8, 2.0, 3.9], "bonds_at_the_saddle": "C–H 1.50 Å", "log10_prefactor": 14.3}, {"step": "CH4* → CH4(g)", "times": "15/2", "rev-vdW-DF2": [0.12, 0.12, 11.3, 11.3, 11.3], "r²SCAN+rVV10": [0.15, 0.15, 11.0, 11.0, 11.1], "optB88-vdW": [0.15, 0.15, 10.9, 11.0, 11.0], "RPBE": [-0.07, 0.0, 13.0, 13.0, 12.7], "log10_prefactor": 12.4}]}]}, "competing_reactions": {"fastest_steps_of_each_reactant_and_ligand": {"W((CH3)3CN)2(N(CH3)2)2*": [{"step": "W((CH3)3CN)2(N(CH3)2)2* → W((CH3)3CN)2(N(CH3)2)* + N(CH3)2*", "values": "as above"}, {"step": "W((CH3)3CN)2(N(CH3)2)2* → W(CH3C(CH2)(CH3)N)((CH3)3CN)(N(CH3)2)2* + H*", "rev-vdW-DF2": [-0.68, 0.55, 8.5, 9.3, 9.8], "r²SCAN+rVV10": [-0.81, 0.58, 8.1, 9.0, 9.6], "optB88-vdW": [-0.56, 0.64, 7.5, 8.5, 9.2], "RPBE": [-0.55, 0.68, 7.1, 8.2, 8.9], "bonds_at_the_saddle": "C–H 1.51 Å", "log10_prefactor": 14.1}, {"step": "W((CH3)3CN)2(N(CH3)2)2* → W((CH3)3CN)2(CH3NCH2)(N(CH3)2)* + H*", "rev-vdW-DF2": [-1.07, 0.54, 8.3, 9.1, 9.7], "r²SCAN+rVV10": [-1.29, 0.51, 8.5, 9.3, 9.8], "optB88-vdW": [-0.92, 0.7, 6.6, 7.7, 8.5], "RPBE": [-1.03, 0.88, 4.7, 6.1, 7.1], "bonds_at_the_saddle": "C–H 1.54 Å", "log10_prefactor": 13.8}, {"step": "W((CH3)3CN)2(N(CH3)2)2* → W((CH3)3CN)2(N(CH3)2)2(g)", "rev-vdW-DF2": [4.58, 4.58, -25.4, -16.9, -10.9], "r²SCAN+rVV10": [5.2, 5.2, -32.0, -22.3, -15.5], "optB88-vdW": [4.61, 4.61, -25.8, -17.2, -11.1], "RPBE": [0.61, 0.61, 13.0, 13.1, 13.1], "log10_prefactor": 23.4}], "NH3*": [{"step": "NH3* + N* → NH2* + NH*", "values": "as above"}, {"step": "N(CH3)2* + NH3* → HN(CH3)2* + NH2*", "rev-vdW-DF2": [-0.14, 0.75, 5.3, 6.4, 7.3], "r²SCAN+rVV10": [-0.14, 0.83, 4.3, 5.7, 6.6], "optB88-vdW": [-0.16, 0.72, 5.6, 6.7, 7.5], "RPBE": [-0.23, 0.7, 5.7, 6.8, 7.6], "bonds_at_the_saddle": "N–H 1.29 Å, N–H 1.31 Å", "log10_prefactor": 13.0}, {"step": "NH3* → NH2* + H*", "rev-vdW-DF2": [-0.87, 0.86, 4.8, 6.1, 7.0], "r²SCAN+rVV10": [-1.01, 0.85, 4.9, 6.1, 7.0], "optB88-vdW": [-0.84, 0.92, 4.1, 5.5, 6.5], "RPBE": [-0.72, 1.0, 3.3, 4.8, 5.9], "bonds_at_the_saddle": "N–H 1.33 Å", "log10_prefactor": 13.6}, {"step": "NH3* → NH3(g)", "rev-vdW-DF2": [1.21, 1.21, 3.5, 5.5, 6.9], "r²SCAN+rVV10": [1.33, 1.33, 2.2, 4.4, 6.0], "optB88-vdW": [1.2, 1.2, 3.6, 5.6, 7.0], "RPBE": [0.76, 0.76, 8.3, 9.5, 10.3], "log10_prefactor": 16.2}], "H2*": [{"step": "H2* → 2 H*", "values": "as above"}, {"step": "H2* → H2(g)", "values": "as above"}], "(CH3)3CN*": [{"step": "(CH3)3CN* → CH3C(CH2)(CH3)N* + H*", "rev-vdW-DF2": [-0.32, 0.85, 5.2, 6.5, 7.4], "r²SCAN+rVV10": [-0.48, 0.87, 5.0, 6.4, 7.3], "optB88-vdW": [-0.18, 0.95, 4.1, 5.6, 6.7], "RPBE": [-0.12, 0.98, 3.8, 5.3, 6.4], "bonds_at_the_saddle": "C–H 1.56 Å", "log10_prefactor": 14.0}], "N(CH3)2*": [{"step": "N(CH3)2* → CH3NCH2* + H*", "values": "as above"}, {"step": "N(CH3)2* + NH3* → HN(CH3)2* + NH2*", "values": "as above"}]}, "the_precursor_alone": {"about": "One dose and purge of the precursor on the clean face at 400 °C, in rev-vdW-DF2's simulation.", "gases_given_off_less_taken_up_per_nm2": {"H2(g)": 11, "W((CH3)3CN)2(N(CH3)2)2(g)": -0.76, "N2(g)": 0.04, "CH3C(CH2)CH3(g)": 0.0084}, "left_on_each_nm2": {"C2*": 4.5, "N*": 2.9, "C*": 0.061}, "one_of_its_routes": "W((CH3)3CN)2(N(CH3)2)2(g) → W(s) + 15 H2(g) + 6 C2* + 4 N*", "steps": [{"step": "W((CH3)3CN)2(N(CH3)2)2(g) → W((CH3)3CN)2(N(CH3)2)2*", "values": "as above"}, {"step": "W((CH3)3CN)2(N(CH3)2)2* → W((CH3)3CN)2(N(CH3)2)* + N(CH3)2*", "values": "as above"}, {"step": "W((CH3)3CN)2(N(CH3)2)* → W((CH3)3CN)2* + N(CH3)2*", "values": "as above"}, {"step": "W((CH3)3CN)2* → W(CH3C(CH2)(CH3)N)((CH3)3CN)* + H*", "values": "as above"}, {"step": "W(CH3C(CH2)(CH3)N)((CH3)3CN)* → W((CH3)3CN)* + CH3C(CH2)(CH3)N*", "values": "as above"}, {"step": "W((CH3)3CN)* → W(CH3C(CH2)(CH3)N)* + H*", "values": "as above"}, {"step": "W(CH3C(CH2)(CH3)N)* → W* + CH3C(CH2)(CH3)N*", "values": "as above"}, {"step": "CH3C(CH2)(CH3)N* → CH3C(CH3)N* + CH2*", "times": "2", "values": "as above"}, {"step": "CH3C(CH3)N* → CH3C(CH2)N* + H*", "times": "2", "values": "as above"}, {"step": "CH3C(CH2)N* → CH3C(CH)N* + H*", "times": "2", "values": "as above"}, {"step": "CH3C(CH)N* → CH3CN* + CH*", "times": "2", "values": "as above"}, {"step": "N(CH3)2* → CH3NCH2* + H*", "times": "2", "values": "as above"}, {"step": "CH3NCH2* → CH3NCH* + H*", "times": "2", "values": "as above"}, {"step": "CH3NCH* → CH3N* + CH*", "times": "2", "values": "as above"}, {"step": "CH3CN* → CH2CN* + H*", "times": "2", "values": "as above"}, {"step": "CH2CN* → CHCN* + H*", "times": "2", "values": "as above"}, {"step": "CHCN* → CN* + CH*", "times": "2", "values": "as above"}, {"step": "CH3N* → CH2N* + H*", "times": "2", "values": "as above"}, {"step": "CH2N* → HCN* + H*", "times": "2", "values": "as above"}, {"step": "HCN* → CH* + N*", "times": "2", "values": "as above"}, {"step": "CN* → C* + N*", "times": "2", "values": "as above"}, {"step": "CH2* → CH* + H*", "times": "2", "values": "as above"}, {"step": "CH* → C* + H*", "times": "10", "values": "as above"}, {"step": "2 C* → C2*", "times": "6", "values": "as above"}, {"step": "2 H* → H2*", "times": "15", "values": "as above"}, {"step": "H2* → H2(g)", "times": "15", "values": "as above"}, {"step": "W* → W(s)", "values": "as above"}]}, "by_thermodynamics": {"about": "Each reactant's most favourable overall reaction by itself or with the film, whatever its rate, among the calculated solids and this network's gases, by rev-vdW-DF2's free energy at 300 °C.", "W((CH3)3CN)2(N(CH3)2)2": {"reaction": "19 W(s) + W((CH3)3CN)2(N(CH3)2)2(g) → 4 W2N(s) + 12 WC(s) + 15 H2(g)", "electronic energy, and free energy at 200, 300 and 400 °C with each gas at 1 bar, in eV": {"rev-vdW-DF2": [-3.32, -14.01, -15.5, -17.01], "r²SCAN+rVV10": [-1.7, -12.39, -13.88, -15.39], "optB88-vdW": [-2.78, -13.46, -14.96, -16.47], "RPBE": [2.72, -7.97, -9.46, -10.97]}, "agreement": "The functionals agree on the sign at 300 °C, where they differ by up to 6.04 eV, or 45% of its mean size."}, "NH3": {"reaction": "2 W(s) + NH3(g) → W2N(s) + 3/2 H2(g)", "electronic energy, and free energy at 200, 300 and 400 °C with each gas at 1 bar, in eV": {"rev-vdW-DF2": [0.04, -0.4, -0.43, -0.46], "r²SCAN+rVV10": [0.22, -0.22, -0.25, -0.29], "optB88-vdW": [-0.04, -0.48, -0.51, -0.54], "RPBE": [0.71, 0.27, 0.24, 0.21]}, "agreement": "The functionals disagree on the sign at 300 °C, where they differ by up to 0.75 eV, or 210% of its mean size."}, "H2": "none"}, "decomposition_in_the_gas": {"method": "Single points in Gaussian bases in our DFT code, on PBE0-D3(BJ) structures, for the single steps that a search with the learned potential OrbMol-v2 found likeliest. Saddles have transition-state theory's rates, and bonds that break without one a ceiling, from rejoining at every collision. The rates are for 10 Pa of the vapour in 100 Pa of N2, and are forward ones alone, so less is lost where the products rejoin. Surfaces, chains and routes of several steps aren't counted, and can be far faster. Against 5 measured rates of silanes' and aluminium alkyls' eliminations at high pressure, the rates were off by a mean factor of 18.1 in ωB97M-V, 19.8 in PBE0-D3(BJ) and 86.0 in r²SCAN-D4. As free-energy barriers, in ωB97M-V, 8 differences between them of over 0.2 eV (0.68 on average) were 29% off, and 100% had the right sign. So ωB97M-V missed our pass mark (tenfold, with differences under 50% off and 85% right in sign). No transition metal's rate was checked, nor the slowing at low pressure. These rates aren't in the simulation.", "W((CH3)3CN)2(N(CH3)2)2": {"fastest_at_400_°C": "W((CH3)3CN)2(N(CH3)2)2 → W((CH3)3CN)2(CH3NCH2) + HN(CH3)2", "log10 of the calculated channels' forward rate per second at 200, 300 and 400 °C": {"ωB97M-V": [-10.3, -5.3, -1.9], "PBE0-D3(BJ)": [-10.3, -5.1, -1.4], "r²SCAN-D4": [-8.5, -3.5, -0.1], "ωB97M(2)": [-10.2, -5.3, -1.8]}}, "NH3": {"fastest_at_400_°C": "NH3 → NH2 + H", "log10 of a ceiling on the calculated channels' forward rate per second at 200, 300 and 400 °C": {"ωB97M-V": [-38.2, -29.6, -23.6], "PBE0-D3(BJ)": [-36.8, -28.6, -22.7], "r²SCAN-D4": [-36.3, -28.1, -22.3], "ωB97M(2)": [-38.4, -29.8, -23.8], "CCSD(T)": [-37.9, -29.4, -23.5]}}, "H2": {"fastest_at_400_°C": "H2 → 2 H", "log10 of a ceiling on the calculated channels' forward rate per second at 200, 300 and 400 °C": {"ωB97M-V": [-39.8, -31.6, -25.8], "PBE0-D3(BJ)": [-38.0, -30.1, -24.5], "r²SCAN-D4": [-39.4, -31.3, -25.6], "ωB97M(2)": [-39.8, -31.6, -25.8], "CCSD(T)": [-40.2, -31.9, -26.1]}}}}, "simulated_growth": {"about": "Simulated every 25 °C. Growth is the metal's atoms a nm² in the last cycle, and counts from 0.15. It's unlimited, as in chemical vapour deposition, if it's over 30 or if a dose of the precursor by itself still deposits over a quarter as much after 200 to 1,900 s of it, on the shared steps, which lack any traps or routes that this cycle's add. That deposit may then still be changing, by tenfold or more. What one reactant deposits otherwise is named at about that share, and etching is a net loss of the metal. Such rates assume an endless supply of gas. Self-limited growth needn't be saturated, since the cycle may clear the residues that stop a reactant by itself. A window is where growth is self-limited, the metal's share of the deposit is within 9 at.% of the film's, the precursor doesn't go on depositing with its residues, and no foreign solid is named. One is named only if it's favoured at the end of every dose (in unlimited growth, of the precursor's), among the elements and the incomplete set of compounds, nearly all binary, that were calculated. The face also has to hold over one atom a nm² of each of its foreign elements, even if only in whole ligands, so a solid may be favoured within a window too. Of several, the one that gains most for each of its atoms is named, though another may be more stable. All four functionals put every checked deposition from a halide, a carbonyl or RuO4 too far uphill, by about half of its enthalpy's mean size, so a lack of growth, or etching, may be false even where they agree.", "doubt": "The precursor's carbon has no sink in the model's main runs, so any that stays shuts the face, and limits the growth by assumption. A lack of deposition by the precursor alone, or a window's upper end, is therefore no sign that it's stable. In the other limit, if its carbon can also become graphite with no barrier, which may be too easy, the precursor alone first goes on depositing at 450 °C in rev-vdW-DF2. Only bare C atoms and chains become graphite, so any other fragments can jam the face, and delay that by over 100 K. Near or below the simulated amounts of NH* and N*, DFT's layers rebuild the face or react, so their saturation is unsure, and a real face may go on reacting.", "rev-vdW-DF2": {"outcomes": {"50 to 650 °C": "no growth of W, with solid WC favoured"}, "°C": [100, 150, 200, 250, 300, 350, 400], "W in a cycle": [0, 0, 0, 0, 0, 0, 0], "W from the precursor alone, with no sink for its carbon": [0, 0, 0, 0, 0, 0, 0], "W from the precursor alone, if its residues can form solids, and its carbon graphite, with no barrier": [0, 0, 0, 0, 0, 0, 0.022], "C left in broken ligands by its first dose": [12, 12, 11, 10, 10, 9.5, 9.0], "at_400_°C_where_the_cycles_give_no_growth": {"left_on_each_nm2": {"N*": 7.8, "C2*": 6.9, "C*": 0.13}, "most_limiting_step": "NH3* + N* → NH2* + NH*, in the dose and purge of NH3. Its barrier on the bare face is 0.54 eV. Made ten times faster both ways, it raises the growth a few cycles later from 0.0018 to 0.013, the most of 45 tried that pile up no residue. Over the last 20 of 200 more cycles the mean growth is 0.013 with that haste, and 0.0018 without."}}, "r²SCAN+rVV10": {"outcomes": {"50 to 650 °C": "no growth of W, with solid WC favoured"}, "°C": [100, 150, 200, 250, 300, 350, 400], "W in a cycle": [0, 0, 0, 0, 0, 0, 0], "W from the precursor alone, with no sink for its carbon": [0, 0, 0, 0, 0, 0, 0], "W from the precursor alone, if its residues can form solids, and its carbon graphite, with no barrier": [0, 0, 0, 0, 0, 0, 0], "C left in broken ligands by its first dose": [11, 12, 11, 10, 10, 9.8, 9.5], "at_400_°C_where_the_cycles_give_no_growth": {"left_on_each_nm2": {"N*": 8.8, "C2*": 6.9, "CN*": 0.075}, "most_limiting_step": "NH3* + N* → NH2* + NH*, in the dose and purge of NH3. Its barrier on the bare face is 0.58 eV. Made ten times faster both ways, it raises the growth a few cycles later from 0.00034 to 0.00095, the most of 39 tried that pile up no residue. Over the last 20 of 200 more cycles the mean growth is 0.001 with that haste, and 0.00034 without."}}, "optB88-vdW": {"outcomes": {"50 to 650 °C": "no growth of W, with solid WC favoured"}, "°C": [100, 150, 200, 250, 300, 350, 400], "W in a cycle": [0, 0, 0, 0, 0, 0, 0], "W from the precursor alone, with no sink for its carbon": [0, 0, 0, 0, 0, 0, 0], "W from the precursor alone, if its residues can form solids, and its carbon graphite, with no barrier": [0, 0, 0, 0, 0, 0, 0.022], "C left in broken ligands by its first dose": [9.0, 12, 11, 10, 9.8, 9.5, 8.8], "at_400_°C_where_the_cycles_give_no_growth": {"left_on_each_nm2": {"N*": 7.8, "C2*": 6.9, "C*": 0.19}, "most_limiting_step": "NH3* + N* → NH2* + NH*, in the dose and purge of NH3. Its barrier on the bare face is 0.56 eV. Made ten times faster both ways, it raises the growth a few cycles later from 0.0032 to 0.028, the most of 48 tried that pile up no residue. Over the last 20 of 200 more cycles the mean growth is 0.028 with that haste, and 0.0032 without."}}, "RPBE": {"outcomes": {"50 to 650 °C": "no growth of W"}, "°C": [100, 150, 200, 250, 300, 350, 400], "W in a cycle": [0, 0, 0, 0, 0, 0, 0], "W from the precursor alone, with no sink for its carbon": [0, 0, 0, 0, 0, 0, 0], "W from the precursor alone, if its residues can form solids, and its carbon graphite, with no barrier": [0, 0, 0, 0, 0, 0, 0], "C left in broken ligands by its first dose": [1.1, 0.96, 1.1, 2.8, 2.0, 1.3, 0.81], "at_400_°C_where_the_cycles_give_no_growth": {"left_on_each_nm2": {"N*": 7.2, "C2*": 3.0, "C*": 0.32, "CN*": 0.1}, "most_limiting_step": "The face is still slowly filling with C, of which the doses remove less than they bring."}}, "rev-vdW-DF2, if every adsorbate crowds every other": {"50 to 150 °C": "no growth of W, with solid WC favoured", "175 to 300 °C": "no growth of W, with solid C favoured", "325 to 475 °C": "no growth of W", "500 to 575 °C": "self-limited growth, with solid WC favoured", "600 to 650 °C": "no growth of W, with solid WC favoured"}}, "one_simulated_cycle": {"about": "Cycle 6 of rev-vdW-DF2's simulation at 400 °C, on each nm². Only the largest amounts are given.", "doses": [{"dose": "W((CH3)3CN)2(N(CH3)2)2", "gases_given_off_less_taken_up": {"N2(g)": 0.059, "H2(g)": 0.027}, "left_after_its_purge": {"N*": 7.7, "C2*": 7.0, "C*": 0.11}}, {"dose": "NH3", "gases_given_off_less_taken_up": {"H2(g)": 57, "NH3(g)": -38, "N2(g)": 19, "HCN(g)": 0.019}, "left_after_its_purge": {"N*": 8.3, "C2*": 6.9, "C*": 0.13}}, {"dose": "H2", "gases_given_off_less_taken_up": {"N2(g)": 0.21}, "left_after_its_purge": {"N*": 7.8, "C2*": 6.9, "C*": 0.13}}]}, "simulated_window_up_to_400_°C": {"rev-vdW-DF2": "none", "r²SCAN+rVV10": "none", "optB88-vdW": "none", "RPBE": "none", "agreement": "No functional has one.", "rev-vdW-DF2, if every adsorbate crowds every other": "none"}}